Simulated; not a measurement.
{"formula": "BaSrCa2Rh", "space_group": "P4/mmm", "property": "magnetic ground state among collinear orders", "method": {"name": "r²SCAN", "program": "dft", "known_error": "On metals with no moment on V to Ni or in an f shell in our tests, it told rightly whether a magnet has a net moment or is an antiferromagnet in 4 of 7, gave moments to 7 of 18 that have no magnetic order, and made weak magnets' moments several times too large. Its competing phases and elements may have used any of our builds. Put on one zero, their energies agreed within 0.13 meV per atom in nine of ten, but about one magnetic run in fifty ended in another state."}, "notes": ["The moments are spins alone, and a site's is that within a sphere whose radius is about 0.4 of its atom's shortest bond."], "caution": "Some of these results are doubtful; see the notes after them.", "structure": {"cell": {"a": 5.757, "c": 6.009}, "sites": [["Ba", "1a", 0, 0, 0], ["Sr", "1c", 0.5, 0.5, 0], ["Ca", "2e", 0, 0.5, 0.5], ["Rh", "1b", 0, 0, 0.5]], "relaxed_in": "r²SCAN", "starting_structure": "a calculated one from the Alexandria database"}, "values": {"magnetic_order": "ferromagnetic", "kind_of_order_is_decided_in_this_method": false, "net_moment_μB_per_formula_unit": 0.46, "magnetisation_T": 0.027, "site_moments_μB": {"Sr": 0.07, "Rh": 0.05}, "spin_polarisation_at_fermi_level_percent": -2, "list_of_orders": [{"order": "parallel spins", "energy_meV_per_magnetic_atom": 0}, {"order": "no moments", "energy_meV_per_magnetic_atom": 3.8}]}, "ground_state": {"method": "r²SCAN", "program": "dft", "energy_above_hull_meV_per_atom": 78}, "notes_on_the_results": {"notes": ["By their coarse meshes of k-points, the list's energies can be several meV off.", "The polarisation is averaged over about 0.1 eV, and is negative since it favours the minority spin.", "The magnetic order is undecided, since no order with opposed spins was tried. The values are for parallel spins. DFT often gives a metal weak moments that the real one lacks, so this one's may not be real.", "This is the lowest state found from two collinear starts. The list's distances and energies, per Rh, are from rougher runs with fewer k-points, on the structure relaxed from parallel spins. With the two compared states relaxed and with the full k-points, the best other state lies 6.5 meV per Rh higher. Most of the moment lies outside the spheres of the atoms that count as magnetic, so these energies aren't couplings between those atoms' spins."]}}